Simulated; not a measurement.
{"formula": "Cu2ZnGeS4", "space_group": "I-42m", "property": "point defect", "of": {"defect": "Cu on Zn's site"}, "method": {"name": "r²SCAN supercell at one k-point, searched from several starting structures in PBEsol, corrected for its size, and set against HSE06's band edges", "program": "VASP 6.6.1, with our DFT code for the band edges and the permittivity, and pydefect 0.10.1 for the correction", "known_error": "This sort of defect wasn't checked systematically, but donors' levels deeper than 0.1 eV were 0.4 eV from measured ones on average, and anion vacancies' 0.6 eV; formation energies were 0.5 eV off for Schottky and Frenkel pairs, nearly all in halides, and a like calculation of neutral oxygen vacancies was 0.8 eV off."}, "notes": ["Charges from +1 to −3 were calculated, in a supercell of 48 atoms whose images lie 9.9 Å apart. There, at one mean-value k-point, away from Γ, VASP relaxed 14 defect structures with PBEsol, and then, with r²SCAN, the best at each charge that the defect held. A relaxation stops, often at its first step in the second functional, once it is predicted to gain under 4 meV more in the first or 8 meV in the second, and that gain is counted. One that runs out of steps may have up to 50 meV left. The size correction (after Kumagai and Oba) uses a static permittivity of 10.0 to 10.7 by axis.", "Where Cu has a partly filled d or f shell, its levels are less sure, since r²SCAN misplaces such a shell.", "Only the nearest neighbours are listed, so longer bonds may be left out.", "The remaining notes are on the crystal's structure and ground state.", "r²SCAN puts Cu's and Ag's filled d levels too high, so such a compound's gap is typically 0.6 to 1.1 eV too narrow, and can close."], "caution": "Some of these results are doubtful; see the notes after them.", "structure": {"cell": {"a": 5.28, "c": 10.626}, "sites": [["Cu", "4d", 0, 0.5, 0.25], ["Zn", "2a", 0, 0, 0], ["Ge", "2b", 0, 0, 0.5], ["S", "8i", 0.2422, 0.2422, 0.373]], "relaxed_in": "r²SCAN", "starting_structure": "a calculated one from the Materials Project"}, "values": {"host_band_gap_eV": 1.64, "stable_charges": [0, -1], "transition_levels": [{"charges": "0/-1", "above_valence_band_eV": 0.09, "below_conduction_band_eV": 1.55, "kind": "shallow acceptor"}], "formation_energy_with_fermi_level_at_valence_band_top_eV": {"0": 0.73, "-1": 0.82}, "formation_energy_with_fermi_level_in_mid_gap_eV": 0.0, "growth_for_these_energies": {"favours_the_defect": "most", "chemical_potentials_from_elements_at_0_K_eV": {"Cu": -0.28, "Zn": -1.31}, "in_equilibrium_with": ["solid ZnS from the Materials Project", "solid Cu₅Ge₂S₇ (structure by analogy)"]}, "opposite_growth": {"chemical_potentials_from_elements_at_0_K_eV": {"Cu": -0.36, "Zn": -1.36}, "in_equilibrium_with": ["elemental Ge", "solid GeS₂ from the Materials Project", "solid ZnS from the Materials Project"], "adds_to_formation_energy_eV": 0.03}}, "ground_state": {"method": "r²SCAN", "program": "our DFT code", "energy_above_hull_meV_per_atom": 0, "magnetic_order": "none"}, "notes_on_the_results": {"notes": ["Aligned by the mean electrostatic potential, HSE06's valence-band top lies 0.67 eV below r²SCAN's, and its conduction-band bottom 0.16 eV above r²SCAN's, whose gap is 0.80 eV with the supercell's settings. Unless it is said below, a deep level stays put while those edges move, so its depth changes by that edge's shift.", "The level (0/−1) is shallow: no deeper state of its hole was found by a search that began in PBEsol, and a hydrogen-like model with a calculated band mass of 0.7 free-electron masses binds it by roughly 0.087 eV.", "At a charge of −1, it has 4 S at 2.30 Å, where Zn had 4 S at 2.35 Å.", "These numbers aren't settled, and are only for information. With the Fermi level at the valence-band top, the formation energy came out at 5.04 eV at a charge of −3.", "With the Fermi level at the valence-band top, the formation energy is 1.26 eV at a charge of +1. By these runs that charge is never stable, and in a larger cell the defect may not keep it.", "With the Fermi level less than 0.82 eV below the conduction-band bottom its energy is below zero, so it would form until it had pushed the Fermi level back.", "Another form of this crystal is 5 meV per atom lower, so this one may be unstable to a distortion that this supercell can't hold."]}, "run_times": {"this_property": ["Our DFT code, r²SCAN single point (8 atoms, 75 k-points): 4 s on 4 vCPUs (AMD EPYC).", "Our DFT code, HSE06 single point with band energies (8 atoms, 5×5×5 k-mesh, bands at 1 k-point): 28 s on 16 vCPUs (AMD EPYC).", "Our DFT code, r²SCAN single point with band energies (8 atoms, 147 k-points, bands at 4 k-points): 6 s on 4 vCPUs (AMD EPYC).", "Our DFT code, r²SCAN DFPT Γ-point phonons, permittivity and Born charges with their ground state (8 atoms, 245 k-points, 2,400-point non-uniform k-mesh for the field's response in a reduced basis): 9.8 min on 16 vCPUs (AMD EPYC).", "pydefect, finite-size charge corrections, 15 runs: 2 to 4 s each on 4 vCPUs, summing to 36 s.", "Its runs, timed or not, include those on the perfect crystal, and any on an element, but not those behind its hull of competing phases."]}}